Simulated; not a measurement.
{"formula": "NaAgSnBr4", "space_group": "Imma", "property": "effective masses", "method": {"name": "r²SCAN+rVV10 without spin–orbit coupling or phonons, as the bare bands' conductivity masses, averaged over each edge's carriers at 300 K", "program": "The DFT code and BoltzTraP2 26.3.1", "known_error": "In our tests against HSE06 with spin–orbit coupling, r²SCAN's mean masses were 8% off for the electrons of 12 semiconductors and 13% off for the holes of nine, which were mostly too light."}, "notes": ["A carrier's mass is the harmonic mean over directions.", "The distance to the next band is the least at one k-point, among the states within 0.1 eV of the edge.", "Spin–orbit coupling on its heavy atoms can change the masses markedly.", "Coordinates of k are in the reciprocal axes of the conventional cell.", "The remaining notes are on the crystal's structure and ground state.", "r²SCAN+rVV10 puts Cu's and Ag's filled d levels too high, so such a compound's gap is typically 1 to 2 eV too narrow, and can close."], "caution": "Some of these results are doubtful; see the notes after them.", "values": {"electron_mass_mₑ": 0.51, "electron_masses_by_direction_mₑ": {"along b": 0.36, "along a": 0.58, "along c": 0.76}, "electron_density_of_states_mass_mₑ": 1.1, "effective_density_of_conduction_states_at_300_K_per_cm3": 3e+19, "conduction_bottom_at": "zone-boundary point k = (0.5, 0, 0.5)", "distance_to_the_next_conduction_band_eV": 0.13, "hole_mass_mₑ": 2.1, "hole_masses_by_direction_mₑ": {"along c": 1.3, "along a": 2.9, "along b": 3.0}, "hole_density_of_states_mass_mₑ": 5.2, "effective_density_of_valence_states_at_300_K_per_cm3": 2.9e+20, "valence_top_at": "near k = (0.2, 0.2, 1)", "distance_to_the_next_valence_band_eV": 0.04}, "structure": {"cell": {"a": 8.369, "b": 8.677, "c": 11.882}, "sites": [["Na", "4c", 0.25, 0.25, 0.25], ["Ag", "4e", 0, 0.25, 0.6472], ["Sn", "4a", 0, 0, 0], ["Br", "8h", 0, 0.0184, 0.2481], ["Br", "8i", 0.2475, 0.25, 0.0004]], "relaxed_in": "r²SCAN+rVV10", "starting_structure": "a calculated one from the Alexandria database"}, "ground_state": {"method": "r²SCAN+rVV10", "program": "dft", "energy_above_hull_meV_per_atom": 45, "magnetic_order": "none"}, "notes_on_the_results": {"notes": ["HSE06 puts the conduction bottom at Γ, so the electrons' masses may differ from these.", "With spin–orbit coupling the conduction bottom is at Γ, so the electrons' masses may differ from these."]}, "run_times": {"this_property": ["r²SCAN+rVV10 single point with band energies, 6 runs (14 atoms, 3×3×3 k-mesh): from 7 s (bands at 190 k-points) to 26 s (bands at 320 k-points) on 16 vCPUs, summing to 88 s.", "r²SCAN+rVV10 single point with band energies (14 atoms, 3×3×3 k-mesh, bands at 1 k-point): 15 s on 4 vCPUs (Intel Xeon).", "BoltzTraP2, band interpolation and Boltzmann transport (14 atoms, 4 bands, 614 irreducible k-points): 16 s on 4 vCPUs (AMD EPYC).", "Together these used 26 vCPU-minutes."]}}